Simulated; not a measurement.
{"title": "A matched pair for the selective deposition of Mo: MoO₂Cl₂, with SiMe₂(NMe₂)₂ as the inhibitor, on Mo(110) and on Ta₂O₅", "precursor": "MoO₂Cl₂ [dichlorodioxomolybdenum]", "inhibitor": "SiMe₂(NMe₂)₂ [bis(dimethylamino)dimethylsilane]", "co-reactant": "H₂ [hydrogen]", "series": ["Selective deposition: MoO₂Cl₂ [dichlorodioxomolybdenum], after each inhibitor, on two surfaces. The first is bare Mo(110), and the second is amorphous Ta₂O₅ with 4.7 OH per nm²", "Selective deposition: MoO₂Cl₂ [dichlorodioxomolybdenum], after SiMe₂(NMe₂)₂ [bis(dimethylamino)dimethylsilane], on two surfaces. The first is bare Mo(110), and the second is each member in turn"], "method": "Plane-wave PAW DFT, on periodic slabs. Learned potentials quenched any glass and proposed the poses and paths, and r²SCAN+rVV10 refined the lowest, so it gives the structures, bond lengths and charges. The other functionals' energies are single points on those structures, with hybrids only where the slab has a gap. A lower pose or path may exist, and only a few sorts of first reaction were searched. On a layer those were up to three sorts at what is left of the surface, and one attack on the inhibitor.", "known_errors": "Such calculations failed our test of whether they predict a measured selectivity. A kinetic rule, which we fixed beforehand, turned their energies into a call of growth on one surface, on the other, or with no selectivity. It was right for 22 of 50 published cases (44%), where always saying “no selectivity” is right for 25. Of the 25 selective cases it got 6 and had 3 backwards, and it called 9 of the other 25 selective. Where all the functionals agreed it was right for 19 of 38. On 24 further cases it got 11, as does that same guess. This tests the slabs, the energies and that rule together, and says nothing of any one energy's accuracy. The simpler comparisons of rates that are given here weren't tested themselves, and neither they nor the methods' agreement should be read as a forecast of whether or where a film grows. Each surface is one small, ideal patch, which is taken to stay as it is. A rate is that of the most reactive site that was found, however scarce, so a face with few such sites can seem as reactive as one with many. Steps, grain boundaries, dirt, later reactions, the precursor's decomposition in the gas and the growth of nuclei are left out, so a ratio of first steps' rates isn't a film's selectivity. This method's transition states missed our check against measurements: r²SCAN+rVV10 put 18 of 19, mostly of small molecules on silicon and metals, lower against the gas than experiments do, and was off by 0.38 eV on average (76% of their mean size, or 3.7 decades in a rate at 250 °C), and rev-vdW-DF2 by 0.30 eV (59%). A second check judged r²SCAN+rVV10's mean errors by pass marks that we fixed beforehand. Its measurements are mostly of small molecules, and its desorptions mostly of weakly bound ones, near 200 K. The 55 free-energy barriers to desorption from metals were 22% off, mostly too high, which passes, but is no better than guessing one value for all (rev-vdW-DF2 was 30% off, mostly too low, and misses). Without Au and Ag r²SCAN+rVV10's error is 32%, which would miss. The 31 on bare oxides and graphite were 18% off, which passes (rev-vdW-DF2 was 29% off, and misses). The 20 prefactors of desorption were 1.5 decades off, mostly too high, which only just passes, but is no better than guessing one value for all. The 16 free-energy barriers to a first reaction on metals were 26% off, mostly too low, which misses (rev-vdW-DF2 was 26% off, mostly too low, and misses). The 14 free-energy barriers to a layer's decomposition on metals were 51% off, mostly too high, which misses, and is no better than guessing one value for all (rev-vdW-DF2 was 50% off, and misses). The worst was four times too high, in a perfect layer that left its fragments no free site, and 3 more layers gave no value. The 10 chances that a precursor reacts at a collision were 4.2 decades off, too high in 8, which misses, and is no better than guessing one value for all (rev-vdW-DF2 was 4.0 decades off, too high in 8, and misses). About half of those references are our estimates from the dose that saturates a face, whereas the calculation is for its best site. The 12 chances that H₂ or CH₄ reacts at a collision with a metal were 1.6 decades off, too high in 12, which passes (rev-vdW-DF2 was 1.0 decades off, too high in 10, and passes). The 43 full layers' densities were 27% off, which misses. On metals the outcome was right for 42 of 43 molecules that react on heating, and 18 of 27 that leave whole, which misses. Another 5 of its slowest cases hadn't ended. No rate was checked for a precursor of Mo, Ru or Hf, on a native oxide, or for any precursor on a layer. The Ta₂O₅ slab isn't in its lowest form. The values here count from the slab as it was prepared, unless they say otherwise.", "definitions": "Energies are electronic ones, in eV, with no zero-point term. A binding energy, a top and a reaction energy count from the surface and the molecule apart, and are negative where they lie lower. A reaction's top is its highest saddle, or what stands in for one, and its products may lie higher still. Its barrier is that top above the whole molecule's bound state, as it's given. No barrier was searched between that state and the gas or a path's start, so the desorption barrier is taken as the binding's size. A reaction's values are those of the site where its path was followed, and its product may lie lower at another. A table of the fastest reaction's rates takes each method's own fastest at each temperature. Where an earlier saddle is given, though, it does lie between the gas and the bound state, and the top is the highest after it. But on a layer each reaction's way in from the gas was followed too, and gives the top where it's the harder step. A layer's loss counts from the intact layer, with any co-reactant apart. It's that of one of the better-held molecules, so a weaker one may go sooner, and the last ones later. A method that has no value for it is given r²SCAN+rVV10's in the fates. Those and the uptakes are a freshly dosed layer's, before any co-reactant. A star marks what is bound to the surface, and ·H a molecule or ligand that has taken up a hydrogen.", "rates": {"about": "Rates are by transition-state theory, from each named method's energies on r²SCAN+rVV10's structures, with a value for each temperature. The spread is the range of the methods' logarithms. rev-vdW-DF2 and optB88-vdW are close kin, so their agreement shows little. Gases are ideal, with their translation, rigid rotation, symmetry number and spin. Calculated vibrations are r²SCAN+rVV10's harmonic ones, of the whole molecule and of the surface's light atoms that it engages. A small imaginary one counts as real, and any under 50 cm⁻¹ is raised to that. Vibrations from the clean face are r²SCAN+rVV10's harmonic ones for the same sort of state without the inhibitor, so they leave out any entropy that crowding takes. Estimated vibrations come from a rule of ours, which turns a gas's rigid motions into soft vibrations and is fitted to calculated ones, so their prefactors are only typical ones. On 919 calculated states, most of them outside that fit, it misses the free energy's thermal part by 12% on average (about 13-fold in a rate at 280 °C), and by far more with bulky ligands, so it's shifted to match a like calculated state where there is one. Every site is taken to cover 0.2 nm², to match the calculated one, to ignore its neighbours and to trap each molecule that strikes it while it's empty. Desorption follows from that by detailed balance. Where an earlier saddle lies between the gas and the bound molecule, desorption has to cross that too. “At once” marks a constant over kT/h, about 10¹³ s⁻¹, where this theory fails and no spread is given. A reaction's rate is how fast an unreacted site is converted for good, if that were its only reaction. A product can fall back until its by-product leaves, or until a further step uses it up, which is assumed to take a second. Only the time that a site spends unreacted is counted, so a rate can exceed that step's. A reaction with no barrier, whose product lies below the bound molecule, is taken straight from the gas, with no wait as that molecule, so its rate is an upper limit. A layer's group that leaves as a molecule counts as lost only once it's in the gas. An H atom that splits off an arriving molecule on a metal is assumed not to return. The rate includes the wait for a molecule, so it can't exceed the collisions, and methods that all reach that limit may still differ on the barrier. Tunnelling, other conformers and a weakly bound molecule's free gliding are left out, so the spread isn't the whole error. These are single steps on an ideal face, and not rates of growth.", "celsius": [250, 400, 550], "pressures_Pa": {"precursor": 10, "inhibitor": 100, "co-reactant": 100}}, "surfaces": {"Mo(110)": {"is": "bare Mo(110)", "work_function_eV": {"r²SCAN+rVV10": 4.74}}, "Ta₂O₅": {"is": "amorphous Ta₂O₅ with 4.7 OH per nm²", "note": "This is one patch of 1.3 nm² of one glass, whose sites differ from each other and from other patches'.", "slab's_band_edges_from_the_vacuum_eV": {"r²SCAN+rVV10": {"highest_filled": -6.63, "lowest_empty": -2.87}, "HSE06-D3(BJ)": {"highest_filled": -7.41, "lowest_empty": -2.54}}}}, "precursor_on_the_clean_surfaces": {"Mo(110)": {"cell": "1.12 nm², 64 atoms before the gas, 3×3 k-points and 540 eV", "doubts": ["Some of these results are doubtful; see the notes after them."], "whole_molecule": {"held_by": "4 bonds between its Mo and the face's Mo, 4 bonds between its O and the face's Mo and 5 bonds between its Cl and the face's Mo", "shortest_distances_Å": {"its Mo to the face's Mo": 2.39, "its O to the face's Mo": 1.91, "its Cl to the face's Mo": 2.51}, "its_most_stretched_bond": "Mo–Cl, by 27%", "bader_charge_of_the_bound_molecule_e": -2.42, "binding_energy_eV": {"r²SCAN+rVV10": -5.06, "rev-vdW-DF2": -4.54, "optB88-vdW": -4.52, "spread": "0.54 eV (11%)"}, "vibrations": "calculated"}, "fastest_reaction_by_r²SCAN+rVV10_at_400_C": {"equation": "MoO₂Cl₂ → MoO₂Cl* + Cl*", "doubts": ["Some of these results are doubtful; see the notes after them."], "sort": "scission of its Mo–Cl bond", "bader_charge_of_the_gas's_atoms_at_its_end_e": -2.71, "vibrations": "calculated", "notes_on_the_results": {"doubts": ["No barrier was found on the path to its product, so its rate is an upper limit.", "Its reaction energy is that of a lower form of the product, to which no way was calculated."]}}, "other_reactions": [{"equation": "MoO₂Cl₂ → MoOCl* + O* + Cl*, in which further bonds part too", "doubts": ["Some of these results are doubtful; see the notes after them."], "notes_on_the_results": {"doubts": ["Another proposed path, which might be lower, came to nothing in DFT.", "One of its bonds parts where no saddle was located, so its saddle is that of another stage.", "Bonds other than its own changed too, and the energies include that."]}}], "notes_on_the_results": {"doubts": ["The bound molecule has a bond far longer than in the gas (Mo–Cl, by 27%), so it's only loosely called whole.", "The single point of the bound molecule has a force of 0.18 eV/Å, where the run that made its structure had 0.02. That run had no spin, and the single point has moments."]}}}, "inhibitor_on_the_clean_surfaces": {"Mo(110)": {"cell": "1.12 nm², 64 atoms before the gas, 3×3 k-points and 510 eV", "doubts": ["Some of these results are doubtful; see the notes after them."], "whole_molecule": {"held_by": "2 bonds between its N and the face's Mo, 2 bonds between its Si and the face's Mo and 2 bonds between its C and the face's Mo", "shortest_distances_Å": {"its N to the face's Mo": 2.25, "its Si to the face's Mo": 2.76, "its C to the face's Mo": 2.63}, "its_most_stretched_bond": "Si–N, by 16%", "bader_charge_of_the_bound_molecule_e": -0.75, "binding_energy_eV": {"r²SCAN+rVV10": -1.84, "rev-vdW-DF2": -1.55, "optB88-vdW": -1.46, "spread": "0.38 eV (21%)"}, "vibrations": "calculated", "desorption": {"log10_prefactor_per_second_at_400_C": 21.1, "log10_rate_constant_per_second": {"r²SCAN+rVV10": [3.5, 7.4, 9.9], "rev-vdW-DF2": [6.2, 9.6, 11.7], "optB88-vdW": [7.1, 10.3, 12.2], "spread": [3.6, 2.9, 2.3]}}}, "fastest_reaction_by_r²SCAN+rVV10_at_400_C": {"equation": "SiMe₂(NMe₂)₂ → C₆H₁₇N₂Si* + H*, by C–H scission", "doubts": ["Some of these results are doubtful; see the notes after them."], "sort": "scission of one of its C–H bonds", "lengths_at_its_top_Å": {"C–H, parting": 1.44}, "bader_charge_of_the_gas's_atoms_at_its_end_e": -1.15, "reaction_energy_eV": {"r²SCAN+rVV10": -2.79, "rev-vdW-DF2": -2.43, "optB88-vdW": -2.37, "spread": "0.42 eV (15%)"}, "vibrations": "calculated and estimated", "log10_prefactor_per_second_at_400_C": 13.3, "notes_on_the_results": {"doubts": ["Its reaction energy is that of a lower form of the product, to which no way was calculated."]}}, "other_reactions": [{"equation": "SiMe₂(NMe₂)₂ → SiMe₂(NMe₂)* + NMe₂*", "doubts": ["Some of these results are doubtful; see the notes after them."], "r²SCAN+rVV10": {"reaction_energy_eV": -2.49}, "notes_on_the_results": {"doubts": ["At 400 °C its product mostly falls back.", "On its path the molecule comes near its periodic image, so the values include that contact."]}}], "notes_on_the_results": {"doubts": ["The bound molecule comes within 3.0 Å of its periodic image, so its energy includes that contact."]}}}, "inhibitor_layers": {"Mo(110)": {"form": "a layer of SiC₆H₁₇N₂ from SiMe₂(NMe₂)₂, held by C–Mo and N–Mo bonds (SiMe₂(NMe₂)₂ → SiC₆H₁₇N₂* + ½ H₂)", "doubts": ["Some of these results are doubtful; see the notes after them."], "molecules_in_the_cell": 3, "molecules_per_nm2": 2.0, "height_Å": 5.6, "bonds_to_the_face": {"C–Mo": {"for_each_molecule": 2.3, "mean_Å": 2.39}, "N–Mo": {"for_each_molecule": 1.7, "mean_Å": 2.5}}, "share_of_the_face_hidden_from_above": 0.94, "widest_opening_from_above_Å": 1.3, "widest_opening_with_one_missing_Å": 5.2, "loss_by_heat": {"equation": "C₆H₁₇N₂Si* → CH₂* + C₅H₁₅N₂Si*", "doubts": ["Only the scission of one of each molecule's Si–C bonds was searched. Its other bonds may part far sooner.", "Some of these results are doubtful; see the notes after them."], "reaction_energy_eV": {"r²SCAN+rVV10": -0.36, "rev-vdW-DF2": -0.3, "optB88-vdW": -0.18, "spread": "0.18 eV (50%)"}, "vibrations": "calculated and estimated", "log10_rate_of_crossing_its_top_per_molecule_per_second": {"r²SCAN+rVV10": [10.7, 11.2, 11.5], "rev-vdW-DF2": [11.1, 11.5, 11.7], "optB88-vdW": [10.3, 10.9, 11.2], "spread": [0.8, 0.6, 0.5]}, "notes_on_the_results": {"doubts": ["By r²SCAN+rVV10 at 400 °C its product mostly falls back, so its rate of crossing is an upper limit on its decomposing by this path.", "In C₆H₁₇N₂Si* → CH₂* + C₅H₁₅N₂Si* nothing was followed to the gas. Its products lie where the path ended, which may be far above their lowest places. So the molecule may decompose nearly as fast as it crosses that top."]}}, "notes_on_the_results": {"doubts": ["The program warned of the cell with 4 molecules (density in vacuum)."]}}}, "precursor_on_a_full_layer": {"Mo(110)": {"note": "These take the layer as given, though r²SCAN+rVV10 doesn't show it to stay at 250 or 400 or 550 °C.", "cell": "1.54 nm², with 166 atoms in the slab and its layer, 2×2 k-points and a cutoff of 540 eV", "doubts": ["Some of these results are doubtful; see the notes after them."], "not_searched": ["No further reaction was searched, since in the learned potential the precursor reacts freely with the face itself."], "whole_molecule": {"held_by": "the charge that it has traded with the surface, with no bond or hydrogen bond, going by distances", "shortest_distances_Å": {"its Mo to an inhibitor's H": 2.86}, "height_of_its_Mo_above_the_undisturbed_layer's_highest_heavy_atom_Å": 0.4, "bader_charge_of_the_bound_molecule_e": -0.83, "binding_energy_eV": {"r²SCAN+rVV10": -1.45, "rev-vdW-DF2": -1.16, "optB88-vdW": -1.39, "spread": "0.29 eV (20%)"}, "vibrations": "estimated", "desorption": {"log10_prefactor_per_second_at_400_C": 16.4, "log10_rate_constant_per_second": {"r²SCAN+rVV10": [3.8, 6.7, 8.4], "rev-vdW-DF2": [6.6, 8.8, 10.2], "optB88-vdW": [4.4, 7.1, 8.8], "spread": [2.8, 2.1, 1.8]}}}, "notes_on_the_results": {"doubts": ["The bound precursor is partly or wholly an ion, with no bond to the face or the layer. Such ions repel, so this binding holds only for about one to a cell, and doesn't show that they would fill the sites. No hybrid checked that transfer of charge, which semilocal functionals tend to overstate."]}}, "Ta₂O₅": {"note": "These take the layer as given, though r²SCAN+rVV10 doesn't show it to stay at 250 or 400 or 550 °C.", "doubts": ["Some of these results are doubtful; see the notes after them."], "not_searched": ["The products of addition of the face's O–H to its oxo ligand didn't keep their bonds as DFT relaxed them."], "whole_molecule": {"held_by": "bonding of its Mo to an inhibitor's N", "shortest_distances_Å": {"its Mo to an inhibitor's N": 2.35}, "height_of_its_Mo_above_the_undisturbed_layer's_highest_heavy_atom_Å": -0.2, "bader_charge_of_the_bound_molecule_e": -0.22, "binding_energy_eV": {"r²SCAN+rVV10": -0.93, "rev-vdW-DF2": -0.72, "optB88-vdW": -0.92, "HSE06-D3(BJ)": -0.92, "spread": "0.21 eV (23%)"}, "vibrations": "estimated", "desorption": {"log10_prefactor_per_second_at_400_C": 18.1, "log10_rate_constant_per_second": {"r²SCAN+rVV10": [9.4, 11.3, 12.5], "rev-vdW-DF2": [11.3, 12.9, "at once"], "optB88-vdW": [9.4, 11.4, 12.6], "HSE06-D3(BJ)": [9.4, 11.4, 12.6], "spread": [1.9, 1.6, null]}}}, "other_reactions": [{"equation": "O–[C₄H₁₂NSi]* + MoO₂Cl₂ → O–MoOCl₂(O[C₄H₁₂NSi])*, where the inhibitor's group is in square brackets", "r²SCAN+rVV10": {"reaction_energy_eV": -0.17}, "notes_on_the_results": {"doubts": ["At 400 °C its product mostly falls back."]}}], "notes_on_the_results": {"doubts": ["D3's coefficients for Mo switch near these structures, by a step of about 0.12 eV for each such atom, so HSE06-D3(BJ)'s values are less sure."]}}}, "precursor_on_a_layer_with_one_molecule_missing": {"Mo(110)": {"note": "These take the layer as given, though r²SCAN+rVV10 doesn't show it to stay at 250 or 400 or 550 °C.", "cell": "1.54 nm², with 140 atoms in the slab and its layer, 2×2 k-points and a cutoff of 540 eV", "not_searched": ["No further reaction was searched, since in the learned potential the precursor reacts freely with the face itself."], "whole_molecule": "No adsorbed state in which it stays whole is given.", "fastest_reaction_by_r²SCAN+rVV10_at_400_C": {"equation": "MoO₂Cl₂ → MoO₂Cl* + Cl*", "doubts": ["Some of these results are doubtful; see the notes after them."], "sort": "scission of its Mo–Cl bond", "reaction_energy_eV": {"r²SCAN+rVV10": -5.49, "rev-vdW-DF2": -4.95, "optB88-vdW": -5.02, "spread": "0.54 eV (10%)"}, "vibrations": "from the clean face", "notes_on_the_results": {"doubts": ["No barrier was found on the path to its product, so its rate is an upper limit.", "That nothing hinders its way from the gas is the learned potential's finding alone."]}}, "other_reactions": [{"equation": "MoO₂Cl₂ → its products* (Mo–Cl parted)", "doubts": ["Some of these results are doubtful; see the notes after them."], "r²SCAN+rVV10": {"reaction_energy_eV": -5.82}, "notes_on_the_results": {"doubts": ["No barrier was found.", "That nothing hinders its way from the gas is the learned potential's finding alone."]}}], "notes_on_the_results": {"doubts": ["No sound bound state of the whole precursor was found, but a pose reacted as DFT relaxed it."]}}, "Ta₂O₅": {"note": "These take the layer as given, though r²SCAN+rVV10 doesn't show it to stay at 250 or 400 or 550 °C.", "doubts": ["Some of these results are doubtful; see the notes after them."], "whole_molecule": {"held_by": "hydrogen bonding of its O to the face's H", "shortest_distances_Å": {"its O to the face's H": 1.8}, "height_of_its_Mo_above_the_undisturbed_layer's_highest_heavy_atom_Å": -0.8, "bader_charge_of_the_bound_molecule_e": -0.09, "binding_energy_eV": {"r²SCAN+rVV10": -0.46, "rev-vdW-DF2": -0.4, "optB88-vdW": -0.58, "HSE06-D3(BJ)": -0.57, "spread": "0.18 eV (39%)"}, "vibrations": "estimated", "desorption": {"log10_rate_constant_per_second": {"r²SCAN+rVV10": ["at once", "at once", "at once"], "rev-vdW-DF2": ["at once", "at once", "at once"], "optB88-vdW": [12.2, "at once", "at once"], "HSE06-D3(BJ)": [12.3, "at once", "at once"]}}}, "fastest_reaction_by_r²SCAN+rVV10_at_400_C": {"equation": "O–H* + MoO₂Cl₂ → O–MoO₂Cl* + HCl", "sort": "exchange of its Cl with the face's O–H", "lengths_at_its_top_Å": {"O–H, parting": 1.25, "H–Cl, forming": 1.51, "Mo–O, forming": 1.97}, "desorption_barrier_of_the_by_product_eV": {"r²SCAN+rVV10": 0.3, "rev-vdW-DF2": 0.24, "optB88-vdW": 0.31, "HSE06-D3(BJ)": 0.26, "spread": "0.07 eV (23%)"}, "vibrations": "calculated and estimated", "log10_prefactor_per_second_at_400_C": 11.8}, "other_reactions": [{"equation": "O–H* + MoO₂Cl₂ → O–MoOCl₂(OH)*", "doubts": ["Some of these results are doubtful; see the notes after them."], "r²SCAN+rVV10": {"reaction_energy_eV": -0.82}, "notes_on_the_results": {"doubts": ["At 400 °C its product mostly falls back.", "Other bonds changed too, or an inhibitor was pushed up, and the energies include that."]}}, {"equation": "O–[C₄H₁₂NSi]* + MoO₂Cl₂ → O–MoO₂Cl* + [C₄H₁₂NSi]Cl, where the inhibitor's group is in square brackets"}], "notes_on_the_results": {"doubts": ["D3's coefficients for Mo switch near these structures, by a step of about 0.10 eV for each such atom, so HSE06-D3(BJ)'s values are less sure."]}}}, "run_times": {"about": "Measured hours of all the calculations that this pair draws on, most of which other records share. A card is a GPU.", "programs": ["dft", "dft", "PET-MAD-S 1.6.0", "simple-dftd3 1.7"], "r²SCAN+rVV10": {"core_hours": 1444.05, "card_hours": 1.32}, "rev-vdW-DF2": {"core_hours": 124.7}, "optB88-vdW": {"core_hours": 113.5}, "HSE06-D3(BJ)": {"core_hours": 14.53, "card_hours": 0.37}, "ωB97M-V": {"core_hours": 36.6, "card_hours": 0.58}, "searches, and other runs": {"core_hours": 749.45, "card_hours": 0.33}}}